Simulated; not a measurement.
{"formula": "Tl5NpS5", "space_group": "P-1", "property": "effective masses", "method": {"name": "r²SCAN+rVV10 without spin–orbit coupling or phonons, as the bare bands' conductivity masses, averaged over each edge's carriers at 300 K", "program": "The DFT code and BoltzTraP2 26.3.1", "known_error": "We have no test on magnets or on bands as narrow as its electrons', whose masses depend strongly on the functional, and whose real carriers often hop as small polarons."}, "notes": ["A carrier's mass is the harmonic mean over directions.", "The distance to the next band is the least at one k-point, among the states within 0.1 eV of the edge.", "The moments are held in their order, which a real crystal may have lost at 300 K. Another order, even of nearly the same energy, can halve or double a heavy mass.", "In reality an actinide's 5f bands are much changed by spin–orbit coupling and by correlation, which are left out, so the figures for any edge that is made of them are only a rough guide.", "The remaining notes are on the crystal's structure and ground state.", "A partly filled 5f shell has several states in r²SCAN, and a calculation can end in one that is up to 0.1 eV per atom above the lowest, with another gap and another ranking of the magnetic orders. An order of the 5f electrons can distort a crystal far more here than it really does: in our tests it strained a cubic one by 3.5%.", "The ground state's moments on neptunium are the spins alone, without the orbital moments that spin–orbit coupling brings. The real moments on neptunium, and their order, may be quite different, or they may vanish.", "r²SCAN puts the filled 5f levels of neptunium too high and the empty ones too low, so the real gap may be much wider than r²SCAN's.", "r²SCAN+rVV10 can choose the wrong magnetic order, or give one to a crystal that really has none."], "caution": "Some of these results are doubtful; see the notes after them.", "structure": {"cell": {"a": 5.851, "b": 7.222, "c": 8.737, "alpha": 66.59, "beta": 85.02, "gamma": 66.45}, "sites": [["Tl", "1a", 0, 0, 0], ["Tl", "2i", 0.3412, 0.2837, 0.7084], ["Tl", "2i", 0.3435, 0.397, 0.1894], ["Np", "1b", 0, 0, 0.5], ["S", "1f", 0.5, 0, 0.5], ["S", "2i", 0.0854, 0.7239, 0.7974], ["S", "2i", 0.1705, 0.6799, 0.3976]], "relaxed_in": "r²SCAN+rVV10", "starting_structure": "a calculated one from the Alexandria database"}, "values": {"electron_mass_mₑ": 3.1, "electron_masses_by_direction_mₑ": {"at 20° from [01−1]": 2.0, "at 10° from [1−1−1]": 3.6, "at 17° from a": 5.1}, "electron_density_of_states_mass_mₑ": 2.8, "effective_density_of_conduction_states_at_300_K_per_cm3": 1.2e+20, "distance_to_the_next_conduction_band_of_its_spin_eV": 0.17, "hole_mass_mₑ": 1.4, "hole_masses_by_direction_mₑ": {"at 12° from the normal to the bc plane": 0.72, "at 10° from [011]": 2.5, "at 11° from [01−1]": 3.3}, "hole_density_of_states_mass_mₑ": 2.7, "effective_density_of_valence_states_at_300_K_per_cm3": 1.1e+20, "distance_to_the_next_valence_band_of_its_spin_eV": 0.05}, "ground_state": {"method": "r²SCAN+rVV10", "program": "dft", "energy_above_hull_meV_per_atom": 110, "magnetic_order": "antiferromagnetic"}, "notes_on_the_results": {"notes": ["HSE06 puts a band edge in another valley, so the masses may differ from these.", "The gap of these bands, 0.77 eV, is well under HSE06's, 1.32, so their edges may be other states than the real ones, or have other shapes.", "The magnetic cell is twice as large as the crystal's primitive cell. That folds the bands, so the next band can be the same one, brought from another wavevector.", "The remaining notes are on the crystal's structure and ground state.", "The crystal's relaxation began in space group C2/m with 11 atoms in the primitive cell, and didn't keep that symmetry."]}, "run_times": {"this_property": ["r²SCAN+rVV10 single point with band energies, 6 runs (22 atoms, 72 k-points, spin-polarised): from 7.2 min (bands at 50 k-points) to 15 min (bands at 320 k-points) on 16 vCPUs (Intel Xeon), summing to 69 min.", "BoltzTraP2, band interpolation and Boltzmann transport (22 atoms, 18 bands, 568 irreducible k-points): 10 s on 4 vCPUs (AMD EPYC).", "Together these used 18 vCPU-hours."]}}